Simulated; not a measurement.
{"formula": "CeCr(BO3)2", "space_group": "R-3", "property": "band gap", "method": {"name": "HSE06, without phonons or spin–orbit coupling", "program": "dft", "known_error": "In our tests on 44 magnetic insulators of 3d metals, HSE06 missed the measured gap, mostly an edge of absorption, by 0.7 eV on average, and was usually too wide."}, "notes": ["The least direct gap is taken within one spin.", "Excitations within a partly filled d shell can absorb light far below this gap.", "Coordinates of k are in the reciprocal axes of the conventional cell.", "The remaining notes are on the crystal's structure and ground state.", "r²SCAN+U can choose the wrong magnetic order, or give one to a crystal that really has none."], "structure": {"cell": {"a": 4.851, "c": 16.059}, "sites": [["Ce", "3a", 0, 0, 0], ["Cr", "3b", 0, 0, 0.5], ["B", "6c", 0, 0, 0.2362], ["O", "18f", 0.0295, 0.41, 0.9068]], "relaxed_in": "r²SCAN+U (U = 1 eV on Ce and 1 eV on Cr)", "starting_structure": "a calculated one from the Alexandria database"}, "values": {"band_gap_eV": 3.64, "gap_type": "indirect", "valence_top_at": "zone-boundary point k = (0, 0, 1.5)", "conduction_bottom_at": "zone-boundary point k = (0, 0.5, 1)", "least_direct_gap_eV": 3.68, "least_direct_gap_at": "zone-boundary point k = (0, 0.5, 1)", "sizes_of_the_largest_moments_within_atomic_spheres_μB": {"Cr": 2.49, "Ce": 0.96}}, "ground_state": {"method": "r²SCAN+U", "program": "dft", "energy_above_hull_meV_per_atom": 7, "band_gap_eV": 1.79, "magnetic_order": "ferromagnetic"}, "notes_on_the_results": {"notes": ["Both edges belong to the majority spin."]}, "run_times": {"this_property": ["HSE06 single point with band energies (10 atoms, 81 k-points, bands at 3 k-points, spin-polarised): 3.2 min on 16 vCPUs (AMD EPYC)."]}}